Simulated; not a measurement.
{"formula": "IrMoO6", "space_group": "P2_1/c", "property": "band gap", "method": {"name": "HSE06, without phonons or spin–orbit coupling", "program": "dft", "known_error": "In our tests HSE06 left no gap in two magnets that are measured to have one of about 1 eV or more."}, "notes": ["The calculation keeps the crystal's symmetry, so it could miss a gap that needs orbitals or charges to order, or atoms to pair.", "Spin–orbit coupling, which is left out, can open a gap in a partly filled 4d or 5d shell.", "An atomic sphere holds only a third to three quarters of a 4d or 5d ion's spin.", "The remaining notes are on the crystal's structure and ground state.", "Without a U, r²SCAN can turn an insulating oxide or halide with moments into a metal.", "The magnetic orders were compared without spin–orbit coupling, which is strong on Ir, and can change which is lowest.", "r²SCAN can give a metal moments that are too large, or that the real one lacks, and can choose the wrong order."], "values": {"band_gap_eV": 0.0, "sizes_of_the_largest_moments_within_atomic_spheres_μB": {"Ir": 0.94, "O": 0.18}}, "structure": {"cell": {"a": 5.203, "b": 5.255, "c": 9.076, "beta": 124.97}, "sites": [["Ir", "2a", 0, 0, 0], ["Mo", "2d", 0.5, 0, 0.5], ["O", "4e", 0.1799, 0.2101, 0.472], ["O", "4e", 0.2625, 0.709, 0.4718], ["O", "4e", 0.3053, 0.0081, 0.2494]], "relaxed_in": "r²SCAN", "starting_structure": "a calculated one from the Alexandria database"}, "ground_state": {"method": "r²SCAN", "program": "dft", "energy_above_hull_meV_per_atom": 123, "band_gap_eV": 0.0, "band_gap_with_spin_orbit_eV": 0.0, "magnetic_order": "antiferromagnetic"}, "notes_on_the_results": {"notes": ["The remaining notes are on the crystal's structure and ground state.", "Spin–orbit coupling takes the ground state's density of states at the Fermi level from 0.15 to 0.21 per eV per atom."]}, "run_times": {"this_property": ["HSE06 single point with band energies, 2 runs (16 atoms, 80 k-points, spin-polarised): 8.5 min (bands at 7 k-points) and 11 min (bands at 8 k-points) on 16 vCPUs (AMD EPYC).", "PBEsol+U single point, 3 runs (16 atoms, 18 k-points, spin-polarised): 8 to 21 s each on 4 vCPUs, summing to 38 s.", "PBEsol+U search for the lowest filling of the orbitals (16 atoms, 18 k-points, spin-polarised, light settings): 25 s on 4 vCPUs (AMD EPYC 9R45).", "PBEsol+U single point (16 atoms, 18 k-points, spin-polarised): 6 s on 4 vCPUs (AMD EPYC 9R45).", "Together these used 5.4 vCPU-hours."]}}